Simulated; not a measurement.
{"formula": "Au3VSe4", "space_group": "P-43m", "property": "spin–orbit splittings at the band edges", "method": {"name": "r²SCAN with spin–orbit coupling", "program": "dft", "known_error": "In our tests on 11 semiconductors with no atom heavier than tellurium, r²SCAN's split-off energies were typically 5% under the measured ones (in Carrier and Wei, arXiv:cond-mat/0403409), while its gaps are usually too narrow, and its spin splittings have had only one test against measurement (Sakano et al., arXiv:1205.3005)."}, "notes": ["The bands, and so the gap, were made self-consistent with spin–orbit coupling, with no atom moved."], "caution": "The crystal's structure or ground state is in some doubt; see the notes after the results.", "values": {"r²SCAN_gap_without_the_coupling_eV": 0.73, "r²SCAN_gap_with_the_coupling_eV": 0.74, "valence_top_at": "R", "conduction_bottom_at": "X", "valence_split_off_energy_eV": 0.048, "valence_spin_splitting_meV": 0, "valence_spin_splitting_coefficient_α_eV_Å": "under 0.05", "conduction_spin_splitting_meV": 0, "conduction_spin_splitting_coefficient_α_eV_Å": "under 0.05"}, "structure": {"cell": {"a": 5.952}, "sites": [["Au", "3c", 0, 0.5, 0.5], ["V", "1b", 0.5, 0.5, 0.5], ["Se", "4e", 0.2642, 0.2642, 0.2642]], "relaxed_in": "r²SCAN+rVV10", "starting_structure": "a calculated one from the Alexandria database"}, "ground_state": {"method": "r²SCAN+rVV10", "program": "dft", "energy_above_hull_meV_per_atom": 159, "magnetic_order": "none"}, "notes_on_the_results": {"notes": ["Without the coupling, the valence edge at R is a threefold level. With it, the edge there is twofold, counting spins, and a fourfold level lies 48 meV lower, which is the split-off energy. The coupling has the reverse of its sign in p orbitals, so papers often give this energy a minus sign.", "Without the coupling, the conduction edge isn't a threefold level that lies clear of the other bands, so it gets no split-off energy.", "Spins at the valence edge: the band's two branches lie within 1 meV of each other. Near R they have no splitting that is linear in k, or one with a coefficient under 0.05 eV Å.", "Spins at the conduction edge: the band's two branches lie within 1 meV of each other. Near X they have no splitting that is linear in k, or one with a coefficient under 0.05 eV Å. The fit gives about 0.044, which is too small to be resolved here.", "The remaining notes are on the crystal's structure and ground state.", "At its size, the gap in r²SCAN+rVV10 is typically 20 to 40% too narrow, by our tests, and can be under half the real one."]}, "run_times": {"this_property": ["r²SCAN single point, 2 runs (8 atoms): 8 s (54 k-points) and 12 s (256 k-points) on 4 vCPUs (AMD EPYC).", "r²SCAN single point with band energies, 3 runs (8 atoms, 108 k-points): from 16 s (bands at 27 k-points) to 23 s (bands at 53 k-points) on 4 vCPUs (AMD EPYC), summing to 58 s.", "r²SCAN+SOC single point with band energies (8 atoms, 5×5×5 k-mesh, with a search for the band edges over many further k-points): 20 s on 16 vCPUs (AMD EPYC).", "Together these used 11 vCPU-minutes."]}}